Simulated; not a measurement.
{"property": "XPS core-level shifts at a defect", "host": "germanium", "formula": "Ge", "space_group": "Fd-3m", "defect": "N on a site of Ge next to an interstitial F", "symbol": "N_Ge–F_i(0)", "charge": 0, "series": ["Core-level shifts of N in germanium", "Core-level shifts of F in germanium", "Core-level shifts of the host's atoms around a guest on a site of Ge next to an interstitial F in germanium"], "method": "Every value is calculated by DFT, and not measured, in the plane-wave PAW program VASP 6.6.1. The cell has 216 sites, on the measured lattice (at 298 K, doi:10.1107/S0021889875010965), with one mean-value k-point, a cutoff of 410 eV, a finer grid for the density than usual and the PAW files F, Ge_GW and N. The Ge that gets a hole has Ge_d_GW instead, whose d shell is in the valence, both with the hole and without, but not in the relaxation or the table of atoms. The start is the lowest state of this charge in an earlier search of many sites, shapes and spins, in r²SCAN and HSE06. Its relaxation is in the meta-GGA r²SCAN, as a closed shell. That state's bonds, charges and core levels are used to choose at most three atoms, within 5.5 Å of the defect. On that structure, r²SCAN, the screened hybrid HSE06 and the GGA PBEsol give each one's binding energy as the difference of two total energies (ΔSCF), without and with a whole core hole. Its electron leaves the cell, the valence electrons relax, and the atoms and the other core electrons are held. The hole has no spin, and there is no spin–orbit coupling. Such an energy holds a constant of the PAW file, so only its shift is given, from a reference in the same supercell. Our own code aligns each cell with the perfect one by its far atoms' core levels, and takes out the potential of a charged defect's images, as Kumagai and Oba's point charges (Phys. Rev. B 89, 195205) in the crystal's calculated static permittivity. Bader charges are from critic2, with the smooth valence density summed in the whole density's basins, so they can differ from all-electron ones. The warm-ups start from neutral atoms' density, which in a charged cell draws a harmless warning from VASP's mixer (BRMIX).", "definitions": "A positive shift is to a higher binding energy. It's that between two peaks of one sample, with one Fermi level, in the limit of few defects. A defect that moves the Fermi level also moves all the peaks together, which isn't counted. A charged defect's own potential is counted, with no screening by free carriers or by a nearby defect of the other sign. The initial-state part is from the Kohn–Sham core level in the ground state, and the screening part is the rest, which is negative where the electrons screen the hole better than at the reference. The final state is the one that an SCF with a closed shell reached, and there are no satellites, widths or intensities. Few atoms lie beside a dilute defect, so a shift doesn't show that its peak could be seen. A small v is a vacancy.", "lab_check": "This method missed its lab check, whose mark was a mean miss of 25%. On 36 shifts of a host's atom with one or two known bonds changed, r²SCAN's mean miss was 0.63 eV, or 56% of the measured shifts' mean size (59% in HSE06 and 52% in PBEsol). Of the 34 that were measured at 0.3 eV or more, it gave 33 the right sign and 1 almost no shift, but it gave the smaller shift of Si–H in silicon the wrong sign. All are lines of O, C, Si, Ge or As, so no metal's line was checked, and none was measured at a lone defect in a bulk crystal. They are of the same bond at a surface, at an interface or in a film, where its strain, screening and charge differ. Our shift was too large in 13 of the 14 where our defect was charged (mostly O–H), and too small in 15 of the 22 where it was neutral. On 6 shifts between two forms of a guest, mostly in heavily doped or implanted samples, r²SCAN's mean miss was 2.55 eV (89%), with every sign right. Most of that miss is from two shifts in SiO₂ between forms of opposite charge, which it made about 2.5 times too large.", "known_error": "In our tests in r²SCAN, a cell about twice as large moved 35 shifts at 16 charged defects by a mean 0.02 eV (1.5% of their mean size) and at most 0.08, and 12 shifts at 6 neutral ones by a mean 0.04 eV (6%) and at most 0.15, at a deep defect in silicon. A cutoff of 600 eV with harder PAW files for the light elements moved 20 shifts by a mean 0.01 eV (0.7%). Like atoms' core levels in the perfect cells differ by up to 0.04 eV, and mostly by under 0.01, so a shift of under 0.1 eV means little. Searching 61 defects again, with three times the random moves, found a lower state at 7 of their 183 stable charges (4%).", "notes": ["With one k-point, atoms that should be alike beside a deep defect in silicon can differ in their places and shifts, and the most shifted of them is the one given. This host's narrow gap probably gives it the same error."], "lines": [{"line": "N 1s", "atom": "N1", "which": "the defect's own N", "neighbours_in_r²SCAN": "3 Ge at 1.94 to 1.96 Å and 1 F at 2.45 Å", "Bader_charge_in_r²SCAN_e": -1.31, "against": "the line of N_Ge(-1) in the same crystal", "shift_eV": {"r²SCAN": 0.2, "HSE06": 0.19, "PBEsol": 0.19}, "agreement_between_methods": "The three methods agree on the sign. They span 0.01 eV, or 5% of their mean size.", "parts_in_r²SCAN_eV": {"initial_state": 0.17, "screening": 0.03}, "alignment_and_images_included_in_r²SCAN_eV": 0.15, "reference_sites_in_r²SCAN": [{"neighbours": "3 Ge at 1.94 to 1.95 Å", "Bader_charge_e": -1.38}]}, {"line": "F 1s", "atom": "F2", "which": "the defect's own F", "neighbours_in_r²SCAN": "1 Ge at 1.80 Å", "Bader_charge_in_r²SCAN_e": -0.75, "against": "the line of F_i(-1) in the same crystal", "shift_eV": {"r²SCAN": 2.19, "HSE06": 2.24, "PBEsol": 1.96}, "agreement_between_methods": "The three methods agree on the sign. They span 0.28 eV, or 13% of their mean size.", "parts_in_r²SCAN_eV": {"initial_state": 1.67, "screening": 0.52}, "alignment_and_images_included_in_r²SCAN_eV": 0.12, "reference_sites_in_r²SCAN": [{"neighbours": "10 Ge at 2.37 to 2.86 Å", "Bader_charge_e": -0.85}]}, {"line": "Ge 2p", "atom": "Ge6", "which": "the Ge whose bonds the defect changes most, or one of several such, which is on or near a site of its own, 2.0 Å from the nearest part of the defect", "neighbours_in_r²SCAN": "1 N at 1.96 Å and 3 Ge at 2.44 to 2.54 Å", "Bader_charge_in_r²SCAN_e": 0.57, "against": "the line of Ge in the perfect crystal", "note": "With the hole the lowest empty level lies only 0.20 eV in PBEsol above the highest filled one, at this k-point. So some charge may have fallen towards that hole, or another final state may lie close by, and this shift is less sure.", "shift_eV": {"r²SCAN": 0.4, "HSE06": 0.43, "PBEsol": 0.34}, "agreement_between_methods": "The three methods agree on the sign. They span 0.09 eV, or 23% of their mean size.", "parts_in_r²SCAN_eV": {"initial_state": 0.28, "screening": 0.12}, "alignment_and_images_included_in_r²SCAN_eV": -0.02, "reference_sites_in_r²SCAN": [{"neighbours": "4 Ge at 2.45 Å", "Bader_charge_e": 0.0}]}], "structure_in_r²SCAN": {"shape": "One N lies between the sites, with 3 Ge at 1.94 to 1.96 Å and 1 F at 2.45 Å. One F lies between the sites, with 1 Ge at 1.80 Å. A 4-fold site of Ge is empty, 1.14 Å from the N and 1.36 Å from the F. Those two atoms are 2.45 Å apart.", "largest_force_eV_per_Å": 0.03, "triplet_above_the_closed_shell_at_this_structure_and_k_point_eV": 0.65, "references": {"F_i(-1)": "One F lies between the sites, with 10 Ge at 2.37 to 2.86 Å.", "N_Ge(-1)": "One N lies 0.86 Å from a 4-fold site of Ge, with 3 Ge at 1.94 to 1.95 Å."}, "primitive_cell_Å": ["0.0000 2.8289 -2.8289", "-2.8285 -2.8288 0.0000", "0.0000 2.8289 2.8289"], "supercell_matrix": [[3, 6, 3], [3, 0, 3], [3, 0, -3]], "nearest_image_Å": 17}, "run_times": ["r²SCAN relaxation in VASP, with core levels and a triplet's single point, 3 runs (216 to 217 atoms): 1,896 to 2,801 s each on 16 vCPUs (AMD EPYC).", "r²SCAN relaxation of the perfect cell in VASP, with core levels (216 atoms): 403 s on 16 vCPUs (AMD EPYC).", "r²SCAN single point in VASP, and its Bader charges in critic2, 4 runs (216 to 217 atoms): 897 to 1,195 s each on 16 vCPUs (AMD EPYC).", "r²SCAN single points without a core hole and with each, in VASP, from a semilocal warm-up, 5 runs (216 to 217 atoms): 927 to 1,684 s each on 16 vCPUs (AMD EPYC).", "HSE06 single point without a core hole, in VASP, from a semilocal warm-up, 6 runs (216 to 217 atoms): 1,335 to 2,927 s each on 16 vCPUs (AMD EPYC, Intel Xeon).", "HSE06 single point with a core hole, in VASP, from a semilocal warm-up, 6 runs (216 to 217 atoms): 1,688 to 2,521 s each on 16 vCPUs (AMD EPYC, Intel Xeon).", "PBEsol single points without a core hole and with each, in VASP, from a semilocal warm-up, 5 runs (216 to 217 atoms): 379 to 926 s each on 16 vCPUs (AMD EPYC, Intel Xeon).", "PBEsol single point without a core hole, in VASP, from a semilocal warm-up (216 atoms): 180 s on 16 vCPUs (AMD EPYC)."]}